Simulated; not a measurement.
{"formula": "Ru(NH3)2(NO)Cl3", "space_group": "P2_1/c", "property": "band gap", "method": {"name": "HSE06, without phonons or spin–orbit coupling, but for the values that name the coupling", "program": "dft", "known_error": ""}, "notes": ["If this gap lies between the filled and the empty d levels of Ru, excitations within that shell can absorb light far below it.", "Coordinates of k are in the reciprocal axes of the conventional cell."], "structure": {"cell": {"a": 6.633, "b": 11.157, "c": 11.005, "beta": 119.87}, "sites": [["Ru", "4e", 0.1896, 0.2417, 0.3435], ["O", "4e", 0.4653, 0.5774, 0.5938], ["N", "4e", 0.0369, 0.6937, 0.8587], ["N", "4e", 0.332, 0.1129, 0.2676], ["N", "4e", 0.3997, 0.1517, 0.8778], ["H", "4e", 0.003, 0.1074, 0.6301], ["H", "4e", 0.0349, 0.7449, 0.9354], ["H", "4e", 0.2013, 0.6931, 0.8723], ["H", "4e", 0.2064, 0.0545, 0.201], ["H", "4e", 0.4568, 0.0631, 0.3474], ["H", "4e", 0.4031, 0.1519, 0.2137], ["Cl", "4e", -0.001, 0.1243, 0.9214], ["Cl", "4e", 0.1072, 0.6013, 0.2029], ["Cl", "4e", 0.4136, 0.1548, 0.574]], "relaxed_in": "r²SCAN+rVV10", "starting_structure": "a calculated one from the Materials Project"}, "values": {"band_gap_eV": 3.45, "gap_type": "direct", "valence_top_at": "Γ", "conduction_bottom_at": "Γ", "least_direct_gap_eV": 3.45, "band_gap_with_spin_orbit_eV": 3.44}, "ground_state": {"method": "r²SCAN+rVV10", "program": "dft", "energy_above_hull_meV_per_atom": 63, "band_gap_eV": 2.27, "magnetic_order": "none"}, "notes_on_the_results": {"notes": ["The valence bands are as high at a point near k = (0, 0.22, 0), to within 0.01 eV.", "The gap with spin–orbit coupling is HSE06's, less the 0.01 eV that the coupling takes from the gap in r²SCAN on this structure."]}, "run_times": {"this_property": ["HSE06 single point with band energies (56 atoms, 12 k-points, bands at 7 k-points): 62 s on 32 vCPUs (Intel Xeon).", "r²SCAN single point, 2 runs (56 atoms): 9 s (60 k-points) and 10 s (12 k-points) on 16 vCPUs.", "r²SCAN single point with band energies, 2 runs (56 atoms, 12 k-points): 8 s (bands at 15 k-points) and 52 s (bands at 64 k-points) on 16 vCPUs.", "r²SCAN+SOC single point with band energies (56 atoms, 12 k-points, with a search for the band edges over many further k-points): 71 s on 16 vCPUs (Intel Xeon).", "Together these used 73 vCPU-minutes.", "Of these, the runs added for a study of the band edges with spin–orbit coupling (methods run: r²SCAN, r²SCAN+SOC) used 40 vCPU-minutes.", "A calculation may also rest on runs that weren't added for it."]}}